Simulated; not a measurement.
{"formula": "VPd9Al2", "space_group": "P4/mmm", "property": "orbital make-up of the electronic states", "method": {"name": "r²SCAN, with Löwdin's projections of the states", "program": "our DFT code", "known_error": "In our tests on 61 crystals, our DFT code and VASP agreed within 0.05 eV on a centre and 1 point on a share nine times in ten, but another choice of orbitals often changes a share by 10 to 60% of itself, and typically moves a centre by 0.1 eV, or by 0.3 for an early metal's d and 0.7 for a metal's p."}, "notes": ["Our DFT code projects the states on free atoms' orbitals, made orthogonal by Löwdin's method, and our own script averages over energy, so counts and shares are approximate.", "A shell's centre is the mean energy of the middle 80% of its filled states, over all its element's atoms, and its marks are the means around their 10% and 90% points. Its count includes its share of the bonds, so a formally empty shell has one too.", "Energies are from the Fermi level, and states are counted down to −12 eV, or −17 for V 3d and Al 3p. A shell may have gaps between its marks, so its centre is a mean and needn't be a level. Weight in a distant band can pull a mark far out, and the centre too.", "Densities of states are of both spins, and are converged to about 5%, except beside narrow peaks and in dips. Those at the Fermi level are averaged over about 0.1 eV, so beside a steep edge they take in its tail.", "The rest of the states lies in shells that aren't named, such as most elements' outer s, or in no orbital, as between the atoms. Most metals' empty p shells aren't projected on, so their neighbours' counts and shares take in part of that weight.", "The remaining notes are on the crystal's structure and ground state.", "r²SCAN can give a metal moments that are too large, or that the real one lacks, and can choose the wrong order."], "structure": {"cell": {"a": 3.867, "c": 11.619}, "sites": [["V", "1a", 0, 0, 0], ["Pd", "1c", 0.5, 0.5, 0], ["Pd", "2e", 0, 0.5, 0.5], ["Pd", "2h", 0.5, 0.5, 0.3319], ["Pd", "4i", 0, 0.5, 0.1643], ["Al", "2g", 0, 0, 0.3384]], "relaxed_in": "r²SCAN", "starting_structure": "a calculated one, made by putting other elements into a structure from the Materials Project or the Crystallography Open Database and relaxing it with the learned potential PET-OMat"}, "values": {"filled_shells": {"V 3d": {"electrons_per_atom": 3.7, "centre_eV": -2.19, "lower_mark_eV": -4.8, "upper_mark_eV": -0.4}, "Pd 4d": {"electrons_per_atom": 9.3, "centre_eV": -2.99, "lower_mark_eV": -5.0, "upper_mark_eV": -0.9}, "Al 3p": {"electrons_per_atom": 1.9, "centre_eV": -3.94, "lower_mark_eV": -6.0, "upper_mark_eV": -1.2}}, "states_at_the_fermi_level_per_eV_per_atom": 0.58, "mean_states_per_eV_per_atom_in_ranges_from_the_fermi_level": {"−1.5 to 0 eV": 1.05, "−0.3 to 0 eV": 0.8, "0 to 0.3 eV": 0.46, "0 to 1.5 eV": 0.52}, "shares_at_the_fermi_level_percent": {"Pd 4d": 69, "V 3d": 16, "Al 3p": 3, "the rest": 12}, "states_at_the_fermi_level_per_eV_per_atom_of_its_element": {"V 3d": 1.13, "Pd 4d": 0.54, "Al 3p": 0.099}}, "ground_state": {"method": "r²SCAN", "program": "our DFT code", "energy_above_hull_meV_per_atom": 16, "magnetic_order": "antiferromagnetic"}, "notes_on_the_results": {"notes": ["Within 1.5 eV of the Fermi level the density of states, per eV and atom and averaged over about 0.1 eV, is highest (1.40) at the lower end of that range. Within 1.5 eV of the Fermi level it is lowest (0.39) at +1.00 eV."]}, "run_times": {"this_property": ["Our DFT code, r²SCAN single point with density of states (24 atoms, 147 k-points, 864-point k-mesh for the density of states, spin-polarised): 2.0 min on 16 vCPUs (AMD EPYC)."]}}